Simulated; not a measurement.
{"formula": "MgNbNi4", "space_group": "F-43m", "property": "relaxed structure and formation energy", "method": {"name": "r²SCAN", "program": "dft", "known_error": "On magnetic metals in our tests, it missed measured formation enthalpies by 0.08 eV per atom and volumes by 2% on average. Its competing phases and elements may have used any of our builds. Put on one zero, their energies agreed within 0.13 meV per atom in nine of ten, but about one magnetic run in fifty ended in another state."}, "notes": ["A learned potential took the relaxation's first steps, and DFT finished it. No distortion of lower symmetry was looked for, except any that an order of spins or orbitals brings, so the crystal may be unstable against one.", "The hull is built from a list of measured and predicted phases of these elements, in the same method. Most of those were relaxed by a learned potential and then loosely by DFT, which in a few left the potential's cell as it was.", "In our tests the cohesive energies of 22 transition metals missed by 0.4 eV per atom on average, and a compound carries its elements' errors in proportion.", "The states at the Fermi level are averaged over about 0.1 eV.", "The formation energy is relative to hcp Mg, bcc Nb and ferromagnetic fcc Ni.", "Our list of phases has no other structure of this formula, so none was compared."], "caution": "Some of these results are doubtful; see the notes after them.", "structure": {"cell": {"a": 6.707}, "sites": [["Mg", "4a", 0, 0, 0], ["Nb", "4c", 0.25, 0.25, 0.25], ["Ni", "16e", 0.6252, 0.6252, 0.6252]], "relaxed_in": "r²SCAN", "before_relaxation": {"source": "a calculated one from the Alexandria database", "space_group": "F-43m", "cell": {"a": 6.778}, "sites": [["Mg", "4a", 0, 0, 0], ["Nb", "4c", 0.25, 0.25, 0.25], ["Ni", "16e", 0.6252, 0.6252, 0.6252]]}}, "values": {"formation_energy_eV_per_atom": -0.185, "energy_above_hull_meV_per_atom": 51, "cohesive_energy_eV_per_atom": 4.64, "band_gap_eV": 0.0, "states_at_fermi_level_per_eV_per_atom": 0.81, "unenhanced_sommerfeld_coefficient_mJ_per_K2_per_mol_of_atoms": 1.91, "density_g_per_cm3": 7.75, "volume_Å3_per_atom": 12.57, "magnetic_order": "ferromagnetic", "kind_of_order_is_decided_in_this_method": false, "net_moment_μB_per_formula_unit": 0.49, "dimensions_of_bonding": 3, "is_polar": false, "nearest_neighbours_Å": {"Ni–Ni": 2.37, "Mg–Ni": 2.78, "Nb–Ni": 2.78}, "neighbours": {"Mg": "12 Ni at 2.78 Å and 4 Nb at 2.90 Å", "Nb": "12 Ni at 2.78 Å and 4 Mg at 2.90 Å", "Ni": "6 Ni (3 at 2.37 and 3 at 2.38 Å), 3 Mg at 2.78 Å and 3 Nb at 2.78 Å [icosahedron]"}, "lowest_mixture_of_other_formulas": [{"formula": "NbNi3", "space_group": "Pmmn", "share_of_atoms": 0.667, "formation_energy_eV_per_atom": -0.281, "structure_is_from": "the Materials Project"}, {"formula": "Mg2Ni", "space_group": "P6_222", "share_of_atoms": 0.167, "formation_energy_eV_per_atom": -0.123, "structure_is_from": "the Materials Project"}, {"formula": "MgNi2", "space_group": "P6_3/mmc", "share_of_atoms": 0.167, "formation_energy_eV_per_atom": -0.167, "structure_is_from": "the Materials Project"}], "energy_above_that_mixture_meV_per_atom": 51}, "notes_on_the_results": {"notes": ["The magnetic order is undecided, since the lowest states are too close to rank with confidence. DFT often gives a metal weak moments that the real one lacks, so this one's may not be real."]}, "run_times": {"relaxation_and_ground_state": ["The learned potential PET-OMat, first guess at the structure, which DFT may not use (6 atoms): 9 s on 4 vCPUs (AMD EPYC).", "r²SCAN single point, 11 runs: from 6 s (6 atoms, 432 k-points, light settings) to 31 s (12 atoms, 216 k-points, spin-polarised, light settings) on 4 vCPUs (Intel Xeon), summing to 3.1 min.", "r²SCAN relaxation (6 atoms, 8×8×8 k-mesh, spin-polarised, 5 steps): 20 s on 4 vCPUs (Intel Xeon).", "r²SCAN single point with band energies (6 atoms, 11×11×11 k-mesh, bands at 108 k-points, spin-polarised): 35 s on 4 vCPUs (Intel Xeon).", "Together these used 17 vCPU-minutes."]}}